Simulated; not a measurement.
{"formula": "Sc3ZrZn2", "space_group": "P4/mmm", "property": "Bader charges", "method": {"name": "r²SCAN, with Bader's analysis of the density", "program": "our DFT code", "known_error": "In our tests on over 100 crystals, our DFT code's and VASP's mean charges of an element differed by 0.01 e in the median, and by about 0.3 e at most, in perchlorates, where our DFT code's match a calculation with all the electrons."}, "notes": ["Sites are numbered by element in the order of the structure's list, and are given only where an element's atoms differ by 0.05 e or more.", "A Bader charge is not an oxidation state: in a salt it's usually smaller, and in an alloy it also counts how the atoms share the space.", "Our own script averages the atoms' charges, and gives any maximum of the density on a bond between two like atoms of a non-metal or metalloid to those atoms.", "Electrons between the atoms, as in an electride, count as an atom's unless the density has a maximum there."], "values": {"mean_charges_e": {"Sc": 1.31, "Zr": -0.98, "Zn": -1.47}, "charges_of_unlike_sites_e": {"Sc1": 1.43, "Sc2": 1.25}, "mean_basin_volumes_Å3": {"Sc": 13.2, "Zr": 32.3, "Zn": 25.0}}, "structure": {"cell": {"a": 3.266, "c": 11.452}, "sites": [["Sc", "1a", 0, 0, 0], ["Sc", "2g", 0, 0, 0.3024], ["Zr", "1d", 0.5, 0.5, 0.5], ["Zn", "2h", 0.5, 0.5, 0.1484]], "relaxed_in": "r²SCAN", "starting_structure": "a calculated one from the Alexandria database"}, "ground_state": {"method": "r²SCAN", "program": "our DFT code", "energy_above_hull_meV_per_atom": 31, "magnetic_order": "none"}, "run_times": {"this_property": ["Our DFT code, r²SCAN single point with Bader charges (6 atoms, 768 k-points): 16 s on 4 vCPUs (AMD EPYC)."]}}